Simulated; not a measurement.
{"material": "amorphous SiO₂/largely crystalline HfO₂ with an oxide layer of 50% Gd and 50% Nb", "family": "dipole layers between amorphous silica and largely crystalline hafnia", "design": {"dopant": "Nb", "codopant": "Gd", "share": 50}, "added_cations_1e14_per_cm2": {"Gd": 3.63, "Nb": 3.63}, "method": "Learned potentials made this structure. NEP89 quenched the two films, and PET-MAD relaxed them, and then, with every mass set to 25 u, melted the middle of the stack at 5000 K, held it at 3200 K for 4.5 ps, cooled it to 1400 K in 9 ps and then to 100 K, and relaxed it. r²SCAN in VASP at 420 eV (PAW, Γ point, dipole correction) then relaxed it for up to 12 steps, towards 0.12 eV/Å. Atoms tagged 0 stayed where the potentials put them, and those tagged 2 moved as one body. A threshold shift is the vacuum step of a blank, which is the same stack with a layer of HfO₂, less this stack's. The learned potential is poor for open 4f shells, so it melted Y in place of Gd, and only the DFT relaxation tells the two apart. There Gd is trivalent, with its 4f electrons held in the core, so their levels are left out of the gap. Our DFT code has no PAW file of Eu, Gd or Yb with 4f in the core, so VASP calculated these cells. The undoped ones are our DFT code's.", "check_against_measurements": "This method missed its check: for six elements, differences between mean shifts were 0.32 V off, where 0.25 was allowed and predicting no change gives 0.44. That supports a large change's direction, and not its size. The other quantities are unchecked. Measured with Gd alone, in other stacks: about −0.35 V from a cap of unknown dose, though +0.11 V without the gate's silicon overlayer (Caraveo-Frescas et al., Applied Physics Letters, 2012). No measured shift was compared for Nb.", "limits": "There is no silicon channel, gate metal or fixed charge, and the layer was put at the interface by hand. The potentials have no explicit long-range electrostatics. PET-MAD's energies favour large dipoles more than r²SCAN's do, so it probably exaggerates differences between layers. The slab's free faces can set its gap. The melt's height is fixed by an assumed volume for each oxide, which the added thickness mostly repeats.", "note": "This is one small glass. Its step scatters from glass to glass by 0.6 to 1.2 V, depending on the layer, so only the mean of many is a prediction. A state's shares are of its weight inside VASP's PAW spheres, and another division would give other shares.", "zero_of_the_shifts": "The blank only adds HfO₂ to HfO₂, which should shift nothing, yet its vacuum step lies 0.26 ± 0.05 V from that of the stack with no layer, for an unknown cause. So the zero of these shifts is unsure by about that much, and those from the blank were mostly more negative than the measured ones. This layer's mean shift is negative from the blank and positive from the stack with no layer, so the calculation doesn't show which way it moves a threshold.", "threshold_shift_of_all_cells_V": {"mean": -0.213, "standard_error": 0.074, "cells": 127, "mean_from_the_stack_with_no_layer": 0.05}, "r2SCAN": {"vacuum_step_hafnia_less_silica_eV": -2.841, "slab_gap_eV": 2.972, "highest_filled_state_shares": {"O": 0.98, "Si": 0.01, "Hf": 0.0, "Gd": 0.01, "Nb": 0.01}, "lowest_empty_state_shares": {"O": 0.15, "Si": 0.0, "Hf": 0.12, "Gd": 0.02, "Nb": 0.71}, "threshold_shift_V": 1.75, "largest_force_left_eV_per_angstrom": 0.2, "dopants": {"Gd": {"effective_coordination_number": 5.76, "oxygen_bond_angstrom": 2.321, "share_of_its_oxygens_on_Si": 0.52, "share_of_its_oxygens_on_Hf": 0.33}, "Nb": {"effective_coordination_number": 4.06, "oxygen_bond_angstrom": 1.895, "share_of_its_oxygens_on_Si": 0.24, "share_of_its_oxygens_on_Hf": 0.47}}, "Si_O_Si_bridges": 41, "oxygens_on_one_Si": 14, "O_O_bonds": 0}, "structure_from_the_learned_potentials": {"cell_angstrom": [10.5, 10.5, 30.0], "elements": "O O O Si O O Si Si O O O O O O Si O O Si Si O O O Si O O Si Si Si Si O O O Si Si O O O O O O O O O Si O Si O O O O O O Si Si Si O Si O Si O Si O O Si O Si Si O O O O O O O Hf Hf O O O Hf O O O Hf O Hf Hf O O O O Hf O Hf O O Hf O Hf O Hf O O Hf O Hf O O O O O O Hf O O O O Hf Hf Hf O O O O O Hf O Hf O O O Hf Hf Hf O O Hf O Hf O O O O O O O O Gd O O O O Nb Gd O O Gd O Nb O Gd O Nb O O O Nb O", "tags": "010101000100110001111001111100000010100001110011001100111000000011110011212111122111122221111111211112222122122221112211222111121211211221221121111111111111111111111111", "positions_angstrom": [[1.491, 1.993, 9.024], [2.035, 4.402, 10.234], [9.067, 2.102, 5.519], [4.55, 9.439, 11.884], [9.126, 8.83, 7.676], [3.869, 1.826, 13.548], [10.117, 4.784, 8.4], [3.852, 3.66, 6.688], [1.049, 8.034, 7.743], [4.685, 8.439, 10.615], [8.272, 7.332, 5.676], [5.706, 0.946, 8.246], [7.239, 2.194, 9.927], [0.407, 10.127, 9.063], [5.2, 6.271, 7.302], [8.322, 10.027, 5.481], [3.523, 3.583, 8.248], [0.758, 0.887, 9.991], [1.25, 0.063, 15.245], [10.028, 4.675, 10.001], [0.786, 8.655, 12.096], [2.605, 4.09, 5.775], [10.39, 8.672, 8.679], [1.887, 0.351, 11.095], [7.056, 3.07, 16.817], [0.726, 4.599, 11.149], [6.983, 3.276, 11.123], [8.21, 3.396, 15.739], [1.323, 4.971, 6.15], [8.034, 4.657, 5.872], [4.728, 7.453, 6.296], [4.507, 6.543, 8.75], [7.152, 0.854, 8.997], [3.943, 8.838, 6.592], [2.35, 7.542, 10.184], [4.949, 4.838, 6.598], [7.89, 0.16, 16.893], [9.481, 3.463, 7.696], [6.614, 1.457, 5.8], [8.233, 0.871, 7.778], [0.058, 4.29, 5.41], [7.333, 10.019, 9.94], [0.57, 3.599, 12.353], [3.748, 7.83, 9.405], [1.112, 4.947, 7.778], [1.286, 8.006, 6.13], [9.986, 1.326, 10.81], [3.582, 2.545, 10.761], [4.82, 10.1, 6.165], [6.773, 6.34, 7.563], [6.635, 4.822, 10.84], [10.215, 7.717, 9.951], [9.26, 3.594, 6.079], [5.319, 1.043, 6.655], [2.671, 3.089, 9.535], [5.893, 9.2, 12.814], [4.402, 1.926, 12.01], [9.29, 6.03, 7.761], [9.034, 8.709, 6.052], [0.013, 8.662, 5.402], [8.076, 6.075, 6.679], [2.578, 8.879, 5.742], [1.52, 6.485, 5.653], [8.101, 0.973, 6.155], [4.758, 0.442, 11.398], [0.94, 7.484, 10.996], [1.742, 9.908, 12.381], [0.742, 6.108, 11.781], [3.565, 8.89, 8.171], [4.25, 2.17, 6.259], [5.838, 2.659, 12.128], [1.058, 0.245, 13.612], [6.928, 5.4, 23.891], [2.85, 9.286, 18.549], [4.216, 5.637, 23.991], [4.171, 9.029, 20.122], [2.939, 7.186, 16.474], [10.439, 10.463, 20.524], [8.236, 6.968, 19.557], [4.333, 1.735, 24.031], [8.24, 0.286, 24.033], [8.262, 9.163, 14.847], [7.634, 4.137, 20.672], [9.302, 8.748, 20.125], [10.483, 7.23, 20.739], [6.998, 7.328, 23.205], [1.434, 3.593, 22.422], [5.295, 7.35, 24.424], [0.014, 3.518, 24.01], [5.242, 0.226, 16.273], [6.632, 5.493, 17.88], [0.744, 3.148, 17.392], [1.334, 5.096, 17.9], [1.199, 0.093, 18.905], [8.253, 1.361, 21.693], [2.607, 6.738, 21.053], [9.591, 9.108, 23.826], [2.595, 3.756, 20.685], [3.873, 5.444, 20.397], [5.077, 7.186, 19.869], [9.349, 2.008, 20.045], [8.057, 8.086, 24.598], [8.343, 6.21, 22.06], [9.206, 5.137, 23.585], [5.724, 1.984, 22.598], [3.98, 8.906, 16.741], [2.747, 2.144, 22.949], [4.927, 5.424, 22.176], [7.559, 1.884, 19.147], [2.362, 5.05, 23.428], [3.011, 0.026, 24.19], [8.516, 9.041, 22.116], [6.418, 3.906, 22.443], [5.049, 0.394, 20.134], [3.286, 9.376, 21.91], [10.003, 3.815, 19.431], [10.29, 6.797, 24.071], [4.206, 8.964, 23.66], [6.662, 7.478, 18.42], [6.345, 0.451, 18.252], [4.664, 3.685, 24.506], [5.524, 0.045, 24.151], [8.051, 3.324, 23.489], [0.232, 2.062, 21.802], [7.513, 9.43, 19.306], [6.51, 3.648, 18.757], [5.167, 3.602, 20.396], [9.418, 1.829, 23.368], [2.366, 0.75, 20.528], [0.239, 0.38, 23.978], [5.082, 2.188, 18.213], [3.722, 2.129, 19.781], [6.86, 0.144, 22.525], [9.334, 5.543, 20.371], [8.316, 2.143, 14.698], [2.91, 7.378, 23.886], [1.72, 0.248, 22.457], [4.012, 5.002, 18.426], [1.326, 6.855, 22.679], [5.831, 8.799, 22.258], [10.349, 1.495, 18.355], [0.07, 5.063, 22.007], [0.868, 8.824, 22.794], [0.301, 9.414, 15.789], [9.664, 3.662, 16.387], [8.223, 7.603, 17.023], [8.219, 7.741, 11.914], [9.722, 2.04, 12.794], [2.416, 1.859, 18.231], [10.249, 9.189, 18.334], [1.153, 1.542, 15.86], [2.373, 3.729, 16.111], [6.142, 5.866, 15.589], [7.646, 5.652, 12.522], [7.736, 4.794, 14.958], [8.253, 3.484, 12.14], [3.564, 1.882, 15.715], [2.798, 10.154, 15.608], [9.019, 9.164, 16.534], [6.073, 6.416, 13.873], [7.014, 0.368, 14.759], [5.603, 7.548, 16.435], [7.503, 9.378, 11.732], [4.642, 4.861, 15.752], [5.306, 9.135, 18.287], [3.203, 9.291, 12.761], [2.916, 5.363, 16.975], [8.202, 0.227, 12.714]]}, "structure_after_r2SCAN": {"cell_angstrom": [10.5, 10.5, 30.0], "elements": "O O O Si O O Si Si O O O O O O Si O O Si Si O O O Si O O Si Si Si Si O O O Si Si O O O O O O O O O Si O Si O O O O O O Si Si Si O Si O Si O Si O O Si O Si Si O O O O O O O Hf Hf O O O Hf O O O Hf O Hf Hf O O O O Hf O Hf O O Hf O Hf O Hf O O Hf O Hf O O O O O O Hf O O O O Hf Hf Hf O O O O O Hf O Hf O O O Hf Hf Hf O O Hf O Hf O O O O O O O O Gd O O O O Nb Gd O O Gd O Nb O Gd O Nb O O O Nb O", "tags": "010101000100110001111001111100000010100001110011001100111000000011110011212111122111122221111111211112222122122221112211222111121211211221221121111111111111111111111111", "positions_angstrom": [[1.491, 1.993, 9.024], [2.008, 4.417, 10.206], [9.067, 2.102, 5.519], [4.48, 9.454, 11.772], [9.126, 8.83, 7.676], [4.031, 1.718, 13.491], [10.117, 4.784, 8.4], [3.852, 3.66, 6.688], [1.049, 8.034, 7.743], [4.652, 8.37, 10.605], [8.272, 7.332, 5.676], [5.706, 0.946, 8.246], [7.32, 2.196, 9.871], [0.31, 10.16, 9.05], [5.2, 6.271, 7.302], [8.322, 10.027, 5.481], [3.523, 3.583, 8.248], [0.744, 0.896, 9.97], [0.737, 0.252, 15.004], [10.02, 4.703, 10.003], [0.784, 8.654, 12.111], [2.605, 4.09, 5.775], [10.39, 8.672, 8.679], [1.926, 0.266, 10.956], [6.205, 3.012, 16.202], [0.719, 4.625, 11.15], [6.979, 3.206, 11.073], [7.55, 3.439, 15.377], [1.323, 4.971, 6.15], [8.034, 4.657, 5.872], [4.728, 7.453, 6.296], [4.507, 6.543, 8.75], [7.152, 0.854, 8.997], [3.943, 8.838, 6.592], [2.316, 7.549, 10.162], [4.949, 4.838, 6.598], [7.402, 0.184, 16.444], [9.481, 3.463, 7.696], [6.614, 1.457, 5.8], [8.233, 0.871, 7.778], [0.058, 4.29, 5.41], [7.291, 10.007, 9.927], [0.605, 3.656, 12.384], [3.716, 7.809, 9.383], [1.112, 4.947, 7.778], [1.286, 8.006, 6.13], [10.068, 1.424, 10.869], [3.601, 2.654, 10.781], [4.82, 10.1, 6.165], [6.773, 6.34, 7.563], [6.326, 4.646, 10.776], [10.198, 7.734, 9.96], [9.26, 3.594, 6.079], [5.319, 1.043, 6.655], [2.655, 3.109, 9.522], [5.822, 9.368, 12.7], [4.425, 1.871, 11.903], [9.29, 6.03, 7.761], [9.034, 8.709, 6.052], [0.013, 8.662, 5.402], [8.076, 6.075, 6.679], [2.578, 8.879, 5.742], [1.52, 6.485, 5.653], [8.101, 0.973, 6.155], [4.584, 0.422, 11.174], [0.923, 7.489, 10.995], [1.733, 9.926, 12.297], [0.759, 6.124, 11.788], [3.565, 8.89, 8.171], [4.25, 2.17, 6.259], [5.974, 2.36, 12.094], [1.043, 0.393, 13.405], [6.363, 5.374, 23.346], [2.394, 9.231, 18.22], [3.651, 5.612, 23.446], [3.787, 8.957, 19.724], [2.335, 7.315, 15.985], [9.989, 10.37, 20.069], [7.752, 6.941, 19.007], [3.768, 1.709, 23.485], [7.675, 0.26, 23.488], [7.724, 9.177, 14.343], [7.061, 4.133, 20.14], [8.803, 8.699, 19.604], [9.954, 7.168, 20.248], [6.433, 7.302, 22.659], [0.869, 3.568, 21.876], [4.73, 7.324, 23.878], [-0.551, 3.492, 23.465], [4.771, 0.165, 15.957], [6.066, 5.418, 17.4], [0.09, 3.126, 16.935], [0.575, 5.181, 17.363], [0.72, 0.024, 18.432], [7.694, 1.321, 21.152], [2.098, 6.749, 20.55], [9.026, 9.082, 23.281], [2.057, 3.758, 20.178], [3.324, 5.46, 19.855], [4.624, 7.097, 19.409], [8.84, 1.933, 19.539], [7.492, 8.06, 24.052], [7.778, 6.185, 21.514], [8.641, 5.111, 23.039], [5.158, 1.958, 22.052], [3.422, 8.97, 16.388], [2.182, 2.118, 22.403], [4.361, 5.399, 21.631], [7.064, 1.909, 18.58], [1.797, 5.024, 22.882], [2.446, 0.001, 23.645], [7.95, 9.015, 21.57], [5.853, 3.88, 21.897], [4.586, 0.361, 19.707], [2.726, 9.373, 21.378], [9.508, 3.733, 19.024], [9.724, 6.771, 23.525], [3.641, 8.938, 23.115], [6.156, 7.398, 17.892], [5.867, 0.376, 17.814], [4.098, 3.659, 23.96], [4.959, 0.019, 23.605], [7.486, 3.299, 22.944], [-0.329, 2.032, 21.28], [7.03, 9.448, 18.854], [5.962, 3.598, 18.29], [4.609, 3.615, 19.855], [8.852, 1.804, 22.822], [1.827, 0.788, 20.036], [-0.327, 0.354, 23.432], [4.514, 2.143, 17.775], [3.143, 2.132, 19.322], [6.295, 0.119, 21.979], [8.793, 5.508, 19.848], [7.853, 2.238, 14.361], [2.344, 7.352, 23.341], [1.155, 0.222, 21.912], [3.306, 5.078, 17.88], [0.761, 6.829, 22.134], [5.266, 8.773, 21.712], [9.858, 1.414, 17.913], [-0.498, 5.026, 21.48], [0.303, 8.798, 22.248], [-0.18, 9.467, 15.276], [8.847, 3.73, 16.277], [7.675, 7.61, 16.533], [8.198, 7.674, 11.837], [9.695, 2.144, 12.876], [1.873, 1.93, 17.756], [9.786, 9.145, 17.867], [0.102, 1.689, 15.347], [1.682, 3.691, 15.685], [5.44, 5.804, 15.135], [7.341, 5.695, 12.33], [7.164, 4.852, 14.594], [8.246, 3.624, 12.013], [3.442, 2.175, 15.627], [2.174, 10.516, 15.756], [8.507, 9.181, 16.0], [5.458, 6.39, 13.424], [6.434, 0.58, 14.306], [4.987, 7.476, 16.031], [7.542, 9.374, 11.723], [3.926, 4.735, 15.263], [4.827, 9.056, 17.867], [3.192, 9.342, 12.762], [2.162, 5.444, 16.444], [8.302, 0.289, 12.558]]}, "run_times": ["melt and quench of 2 cells with the learned potential PET-MAD, 64 runs (168 atoms): 2,176 to 6,065 s each on 4 vCPUs (AMD EPYC, Intel Xeon).", "r²SCAN relaxation in VASP, 128 runs (168 atoms): 936 to 8,833 s each on 16 vCPUs (AMD EPYC, Intel Xeon).", "HSE06 single point in VASP, 4 runs (168 atoms): 1,689 to 2,091 s each on 16 vCPUs (AMD EPYC)."]}